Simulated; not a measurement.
{"formula": "PdAu2Ga4", "space_group": "C2/m", "property": "optical response and colour of a metal", "method": {"name": "r²SCAN", "program": "dft", "known_error": "In our tests on 21 metals, its reflectance near 633 nm missed the measured one by 4 percentage points in the median, but by 19 to 28 in copper, TiN and AuAl₂, and in an earlier test by 38 in VN."}, "notes": ["The spectrum is that of independent particles, without local fields or spin–orbit coupling. The free electrons' damping isn't calculated, but taken as 0.1 eV. The transitions between bands are smeared by 0.1 eV, and their lifetimes, which would smooth peaks and dips, are left out.", "A reflectance is a flat surface's at normal incidence, and the colour is that of its mirror reflection in daylight. They and ε are means over polarisations. The film is free-standing and has that mean ε, and the sunlight is AM1.5G. The sphere is far smaller than the wavelength, and a value for a range is a mean over photon energy.", "r²SCAN puts the filled d bands of Au too high, so any transitions from them begin too low, in a true metal by some tenths of an eV.", "The lowest plasmon is taken as the first energy at which ε₁ rises through zero with an ε₂ under 2, or under 5 if that zero is sharp. The strongest peak of energy loss can lie far higher. Over 8 eV ε₁ often grazes zero, so the plasmon can be many eV wide, and another zero could have counted. Its energy hasn't been tested against measurement."], "values": {"unscreened_plasma_energy_of_free_electrons_eV": 5.85, "least_unscreened_plasma_energy_over_polarisations_eV": 4.88, "polarisation_of_plasmon_and_onset": "in the direction in which the crystal conducts best", "lowest_plasmon_eV": 12.41, "interband_onset_eV": null, "reflectance_percent": {"450 nm": 61, "550 nm": 64, "633 nm": 70, "650 nm": 70}, "permittivity_at_633_nm": {"ε1": -11, "ε2": 25}, "interband_ε2": {"0.5 eV": 53, "0.75 eV": 59, "1 eV": 53, "1.25 eV": 39, "1.5 eV": 29, "2 eV": 23, "3 eV": 15, "5 eV": 5.3}, "plasmonic_quality_−ε1/ε2_at_633_nm": 0.46, "colour_CIELAB": {"L*": 85, "a*": 3, "b*": 3, "C*": 4}, "sunlight_absorbed_by_an_opaque_piece_percent": 31, "daylight_through_a_10_nm_film_percent": 20, "width_of_hyperbolic_range_eV": 0.0, "absorption_of_a_small_sphere_in_water_um2_per_um3": {"400 to 700 nm": 13, "700 to 1350 nm": 3.2}, "mean_interband_ε2_from_800_to_2500_nm": 47}, "structure": {"cell": {"a": 12.897, "b": 3.41, "c": 6.306, "beta": 116.71}, "sites": [["Pd", "2a", 0, 0, 0], ["Au", "4i", 0.2481, 0, 0.2938], ["Ga", "4i", 0.0865, 0, 0.4551], ["Ga", "4i", 0.3701, 0, 0.0659]], "relaxed_in": "r²SCAN", "starting_structure": "a calculated one from the Alexandria database"}, "ground_state": {"method": "r²SCAN", "program": "dft", "energy_above_hull_meV_per_atom": 64, "magnetic_order": "none"}, "notes_on_the_results": {"notes": ["The free electrons' plasma energy is 5.85 eV (6.7 at 6° from c, 5.8 along b and 4.9 nearly perpendicular to the bc plane). The plasmon is given for light polarised in the direction in which the crystal conducts best. With the transitions between bands, the lowest plasmon lies at 12.41 eV, where that polarisation's ε₁ rises through zero and ε₂, with the free electrons' part, is 1.3.", "For light polarised in the direction in which the crystal conducts best, the ε₂ of the transitions between bands is already over 1 at 0.3 eV, the lowest energy that is looked at, so no onset is given. A clear window, in which it stays under 1 just above the plasmon, is looked for only where the plasmon lies under 5 eV.", "At 633 nm, by axis, ε is −16 + 14i at 6° from c, −15 + 24i along b and −3.2 + 36i nearly perpendicular to the bc plane. Depending on the polarisation, the reflectance runs from 64 to 74%, a contrast of 10 points.", "The absorption of a small sphere of it in water has no strong, clear peak between 0.5 and 5 eV, but rises to 99 μm² per μm³ by 5 eV. The sphere's plasmon needs ε₁ near −3.5 and a small ε₂.", "From 0.82 eV to 1.88 eV, ε₁ is negative for one polarisation and positive for another. But to count as hyperbolic it has to be larger in size than ε₂ in both, and no such range is 0.05 eV wide. Within that stretch it comes nearest at 1.60 eV, where ε is −28 + 21i at 7° from c and 10 + 31i nearly perpendicular to the bc plane."]}, "run_times": {"this_property": ["r²SCAN single point with independent-particle optics (7 atoms, 525 k-points, 98 bands, k·p interpolation between the k-points): 2.2 min on 4 vCPUs (Intel Xeon)."]}}